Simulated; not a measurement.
{"formula": "Cd4MnSeS4", "space_group": "I-4", "property": "effective masses", "method": {"name": "r²SCAN+rVV10 without spin–orbit coupling or phonons, as the bare bands' conductivity masses, averaged over each edge's carriers at 300 K", "program": "The DFT code and BoltzTraP2 26.3.1", "known_error": "We have no test on magnets, whose masses depend strongly on the functional."}, "notes": ["A carrier's mass is the harmonic mean over directions.", "The distance to the next band is the least at one k-point, among the states within 0.1 eV of the edge.", "Spin–orbit coupling splits a degenerate valence top, and can make the holes' density-of-states mass lighter.", "The moments are held in their order, which a real crystal may have lost at 300 K. Another order, even of nearly the same energy, can halve or double a heavy mass.", "The remaining notes are on the crystal's structure and ground state.", "Without a U, the gap in r²SCAN+rVV10 of a compound with moments on an open d shell can be several times too narrow.", "r²SCAN+rVV10 can choose the wrong magnetic order, or give one to a crystal that really has none."], "structure": {"cell": {"a": 9.235, "c": 5.836}, "sites": [["Cd", "8g", 0.1044, 0.2923, 0.5109], ["Mn", "2a", 0, 0, 0], ["Se", "2c", 0, 0.5, 0.25], ["S", "8g", 0.0953, 0.8093, 0.761]], "relaxed_in": "r²SCAN+rVV10", "starting_structure": "a calculated one, made by putting other elements into a structure from the Materials Project or the Crystallography Open Database and relaxing it with the learned potential PET-OMat"}, "values": {"electron_mass_mₑ": 0.2, "electron_masses_by_direction_mₑ": {"in the ab plane": 0.2, "along c": 0.21}, "electron_density_of_states_mass_mₑ": 0.19, "effective_density_of_conduction_states_at_300_K_per_cm3": 2.1e+18, "distance_to_the_next_conduction_band_of_its_spin_eV": 1.31, "hole_mass_mₑ": 1.6, "hole_masses_by_direction_mₑ": {"in the ab plane": 2.0, "along c": 1.2}, "hole_density_of_states_mass_mₑ": 3.2, "effective_density_of_valence_states_at_300_K_per_cm3": 1.4e+20, "distance_to_the_next_valence_band_of_its_spin_eV": 0.0}, "ground_state": {"method": "r²SCAN+rVV10", "program": "dft", "energy_above_hull_meV_per_atom": 13, "magnetic_order": "antiferromagnetic"}, "notes_on_the_results": {"notes": ["Two bands of one spin meet at the valence top, to within 5 meV.", "The magnetic cell is twice as large as the crystal's primitive cell. That folds the bands, so the next band can be the same one, brought from another wavevector."]}, "run_times": {"this_property": ["r²SCAN+rVV10 single point with band energies, 6 runs (20 atoms, 80 k-points, spin-polarised): from 48 s (bands at 26 k-points) to 4.7 min (bands at 257 k-points) on 16 vCPUs, summing to 18 min.", "BoltzTraP2, band interpolation and Boltzmann transport (20 atoms, 8 bands, 506 irreducible k-points): 11 s on 4 vCPUs (AMD EPYC).", "Together these used 4.8 vCPU-hours."]}}